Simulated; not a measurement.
{"step": "CHCCHC* → 2 CHC*", "face": "Ir(211)", "about": "Part of a network of reactions for the thermal atomic layer deposition of Ir on itself. The slab was cut from the crystal at rev-vdW-DF2's lattice (a = 3.859 Å), and is 8.5 Å thick, with its lowest 50% of atoms held. It has (111) terraces three atoms wide, between (100) steps. In rev-vdW-DF2's tests of this slab with Cl, CO and an adatom, a finer k-mesh than the energies' moved an energy of adsorption by up to 0.008 eV (0.4%), a wider cell (where the site was the same) by 0.009 eV (0.5%), and more held layers by 0.02 eV (1.2%), where the percentages are of those energies' mean size.", "method": "Plane-wave PAW DFT in our DFT code. rev-vdW-DF2 made the structures and vibrations, from starts that learned potentials proposed, and r²SCAN+rVV10, optB88-vdW and RPBE are single points on those structures. optB88-vdW is close kin to rev-vdW-DF2, so their agreement shows little, and RPBE has no dispersion, so it binds large fragments too weakly. A star marks what is adsorbed. Each fragment is alone in its cell on a clean face, where a film that grows is crowded and rough. Energies are electronic, with no zero-point energy unless they say so. The slab is Ir72, with its lowest 36 atoms held, in a cell of 1.09 nm² by 25 Å, with a dipole correction. Its k-mesh is 2×2 shifted for structures and 3×3 shifted for energies, which are extrapolated from a Gaussian smearing of 0.2 eV. Each energy had a search for lower electronic states. rev-vdW-DF2's also tested for a magnet, and the other methods have spin only where it found one. Wavenumbers are with the slab held still, so by the reduced mass the stretch of a bond to one of its atoms is too low, by up to about half where that atom is much the lighter. Reactants and products are each at their lowest found, and apart, from runs that aren't among those timed here. Atoms count as bonded within 1.22 times the sum of their covalent radii plus 0.1 Å, and hollows of different stacking aren't told apart.", "search": "The learned potential PET-MAD began 18 scans and 40 guesses with the bonds half made, and refined the lowest, which it also tried at 24 other places. Another learned potential climbed from 32 copies of the lowest tops. DFT tried 4 of the lowest paths, and a lower one may exist. Moves between sites and conformers are taken to be faster than the step. One calculator jumped between all these structures, which is the likely cause of any warning on its trajectory's energy.", "known_errors": ["Against 15 barriers of small molecules on Ru, Rh, Ir and NiAl, derived from measurements (three are those of functionals that match molecular beams, one of them RPBE), the mean absolute error was 0.41 eV (46% of the mean size) in rev-vdW-DF2, 0.50 (55%) in r²SCAN+rVV10, 0.35 (39%) in optB88-vdW and 0.16 (18%) in RPBE. On average rev-vdW-DF2 put the 7 from the gas 0.56 eV (77%) too low, the 5 splittings on the surface 0.29 eV (31%) too low and the 3 recombinations 0.28 eV (22%) too high. In rev-vdW-DF2, 29 differences between them of over 0.2 eV (0.87 on average) were 58% off, and 86% had the right sign. So rev-vdW-DF2 missed our pass mark (0.2 eV and 25%, with differences under 50% off and 85% right in sign). RPBE met it. Trends between faces are barely tested. No measured case had a halogen, a precursor or a large ligand, or was on Mo or a silicide.", "A random 162 steps were searched again on PET-MAD alone, about three times as hard and from another seed. In rev-vdW-DF2 its top was over 0.1 eV lower (about 14% of a typical barrier) in 24, and that much higher in 11. Only 10 of the lower ones were converged saddles that lead to the products, and those were at most 0.5 eV lower.", "As a test of the program alone, VASP made r²SCAN+rVV10 single points on the same structures for 1099 steps of smaller fragments without spin. Its barriers differed from our DFT code's by a mean 0.004 eV (0.6% of their mean size), and by at most 0.03."], "outcome": "The top is a saddle that was converged on DFT's forces, with a negative curvature along its mode. DFT relaxations from its two sides gave the structures before and after it. Those could stop at 0.05 eV/Å, so either may be a shelf and no true minimum.", "top_above_the_reactants_eV": {"rev-vdW-DF2": 1.43, "r²SCAN+rVV10": 1.43, "optB88-vdW": 1.4, "RPBE": 1.35, "range": "0.08 eV, 6% of their mean size (0.03 eV without RPBE)"}, "reaction_energy_eV": {"rev-vdW-DF2": -0.98, "r²SCAN+rVV10": -1.1, "optB88-vdW": -0.88, "RPBE": -0.95, "range": "0.22 eV, 23% of their mean size (0.22 eV without RPBE)", "signs": "agree"}, "rates": {"about": "By transition-state theory, at kT/h over the highest in free energy of the top and the two sides, with no tunnelling, diffusion or count of equivalent paths. Where two fragments meet, a constant is per site, and is to be multiplied by both coverages. The adsorbate's atoms vibrate harmonically on a rigid slab, with imaginary modes and those under 50 cm⁻¹ raised to that, which understates the entropy of what is loosely bound.", "°C": [200, 300, 400], "forward": {"rev-vdW-DF2_zero_point_change_to_the_top_eV": -0.1, "rev-vdW-DF2_prefactor_over_the_top_at_300_°C_per_s": "2.1e+13", "log10_rate_constant_per_s": {"rev-vdW-DF2": [-1.0, 1.6, 3.4], "r²SCAN+rVV10": [-1.0, 1.6, 3.4], "optB88-vdW": [-0.6, 1.9, 3.7], "RPBE": [-0.1, 2.3, 4.1], "range": [0.9, 0.7, 0.7], "range_without_RPBE": [0.4, 0.3, 0.3]}}, "backward": {"rev-vdW-DF2_zero_point_change_to_the_top_eV": -0.02, "rev-vdW-DF2_prefactor_over_the_top_at_300_°C_per_s": "1.7e+13", "log10_rate_constant_per_s": {"rev-vdW-DF2": [-12.3, -7.8, -4.6], "r²SCAN+rVV10": [-13.5, -8.7, -5.4], "optB88-vdW": [-10.8, -6.6, -3.6], "RPBE": [-11.0, -6.7, -3.7], "range": [2.7, 2.1, 1.8], "range_without_RPBE": [2.7, 2.1, 1.8]}}}, "in_rev-vdW-DF2": {"apart": {"CHCCHC*": "C to 3 Ir; C to 1 Ir (×2); C to 2 Ir", "CHC*": "C to 3 Ir; C to 2 Ir"}, "along_the_path": {"before": {"eV_against_the_top_on_the_structures_mesh": -1.24, "parting_C2–C4_Å": 1.46, "bonded": "C to 2 Ir (×3); C to 1 Ir"}, "top": {"eV_against_the_top_on_the_structures_mesh": 0.0, "parting_C2–C4_Å": 2.15, "bonded": "C to 2 Ir (×3); C to 1 Ir"}, "after": {"eV_against_the_top_on_the_structures_mesh": -0.57, "parting_C2–C4_Å": 3.08, "bonded": "C to 2 Ir (×2); C to 1 Ir; C to 4 Ir"}}, "at_the_top": {"bonds_to_the_slab_Å": {"C1–Ir(s)": [1.88, 2.28], "C2–Ir(s)": [2.13], "C4–Ir(s)": [1.96, 2.04], "C5–Ir(s)": [2.1, 2.1]}, "own_bonds_Å": {"C1–C2": 1.32, "C2–H3": 1.08, "C4–C5": 1.43, "C5–H6": 1.09}, "bader_charge_e": -0.71, "bader_charges_e": {"C1": -0.28, "C2": -0.19, "H3": 0.14, "C4": -0.24, "C5": -0.23, "H6": 0.1}, "work_function_eV": {"clean": 5.53, "with_it": 5.12}, "d_band_centre_of_the_bonded_atoms_when_clean_eV": -2.03, "largest_move_of_a_slab_atom_Å": 0.15, "wavenumbers_cm-1": "426i 199 272 350 388 401 437 464 537 548 579 740 882 995 1145 1486 3047 3187", "structure_Å": "C1 0.00 0.00 1.48; C2 1.12 -0.52 1.94; H3 1.65 -0.75 2.86; C4 2.65 -0.61 0.44; C5 3.80 -1.42 0.73; H6 4.44 -1.34 1.61; Ir(s) -1.23 0.35 0.10; Ir(s) 0.89 -1.59 0.11; Ir(s) 2.37 0.37 -1.23; Ir(s) 4.51 -1.39 -1.25; Ir(s) 3.02 -3.23 0.01"}}, "run_times": ["a search for a fragment's poses with the learned potential PET-MAD (78 atoms): 685 s on 16 vCPUs (Intel Xeon).", "a search for a step's saddles with the learned potential PET-MAD (78 atoms): 830 s on 16 vCPUs (Intel Xeon).", "rev-vdW-DF2 search for a saddle and its ends in our DFT code, with the learned potential PET-MAD choosing the steps, 2 runs (78 atoms): 662 to 781 s each on 16 vCPUs (AMD EPYC, Intel Xeon).", "rev-vdW-DF2 relaxation of a slab in our DFT code (72 atoms): 37 s on 16 vCPUs (AMD EPYC).", "rev-vdW-DF2 single point on a slab in our DFT code, with a search for lower electronic states, 3 runs (72 to 78 atoms): 23 to 766 s each on 16 vCPUs (AMD EPYC, Intel Xeon).", "r²SCAN+rVV10 single point on a slab in our DFT code, with a search for lower electronic states, 2 runs (72 to 78 atoms): 120 to 233 s each on 16 vCPUs (AMD EPYC, Intel Xeon).", "optB88-vdW single point on a slab in our DFT code, with a search for lower electronic states, 2 runs (72 to 78 atoms): 48 to 84 s each on 16 vCPUs (AMD EPYC, Intel Xeon).", "RPBE single point on a slab in our DFT code, with a search for lower electronic states, 2 runs (72 to 78 atoms): 37 to 121 s each on 16 vCPUs (AMD EPYC, Intel Xeon).", "searches for saddles and their ends with a learned potential, and not DFT (78 atoms): 17 s on one shared H100.", "rev-vdW-DF2 force constants of an adsorbate by finite differences in our DFT code (78 atoms): 688 s on 16 vCPUs (AMD EPYC)."]}